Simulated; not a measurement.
{"formula": "MgZr2Co2", "space_group": "Immm", "property": "Bader charges", "method": {"name": "r²SCAN, with Bader's analysis of the density", "program": "our DFT code", "known_error": "In our tests on over 100 crystals, our DFT code's and VASP's mean charges of an element differed by 0.01 e in the median, and by about 0.3 e at most, in perchlorates, where our DFT code's match a calculation with all the electrons."}, "notes": ["A Bader charge is not an oxidation state: in a salt it's usually smaller, and in an alloy it also counts how the atoms share the space.", "Our own script averages the atoms' charges, and gives any maximum of the density on a bond between two like atoms of a non-metal or metalloid to those atoms.", "Electrons between the atoms, as in an electride, count as an atom's unless the density has a maximum there.", "The remaining notes are on the crystal's structure and ground state.", "r²SCAN puts the magnetic metals Cr, Fe and Co too low in energy beside many of their compounds, so one that has been made can seem unstable, most of all where that element is among its competing phases.", "r²SCAN can give a metal moments that are too large, or that the real one lacks, and can choose the wrong order."], "structure": {"cell": {"a": 4.337, "b": 5.301, "c": 7.369}, "sites": [["Mg", "2a", 0, 0, 0], ["Zr", "4j", 0.5, 0, 0.2887], ["Co", "4h", 0, 0.2089, 0.5]], "relaxed_in": "r²SCAN", "starting_structure": "a calculated one from the Alexandria database"}, "values": {"mean_charges_e": {"Mg": 1.48, "Zr": 1.17, "Co": -1.9}, "mean_basin_volumes_Å3": {"Mg": 6.0, "Zr": 16.8, "Co": 22.6}}, "ground_state": {"method": "r²SCAN", "program": "our DFT code", "energy_above_hull_meV_per_atom": 144, "magnetic_order": "antiferromagnetic"}, "run_times": {"this_property": ["Our DFT code, r²SCAN single point with Bader charges (10 atoms, 576 k-points, spin-polarised): 47 s on 16 vCPUs (Intel Xeon)."]}}